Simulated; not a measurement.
{"formula": "CuAmOTe", "space_group": "P4/nmm", "property": "relaxed structure and formation energy", "method": {"name": "r²SCAN", "program": "dft", "known_error": "On compounds of Pa to Cm in our tests, with or without rVV10, it missed over 50 measured formation enthalpies by 0.07 to 0.08 eV per atom and 147 volumes by 2.2% on average."}, "notes": ["DFT took every step of the relaxation. No distortion of lower symmetry was looked for, except any that an order of spins or orbitals brings, so the crystal may be unstable against one.", "The values with spin–orbit coupling rest on a further run, with no atom moved and the spins started along c. All the others leave it out. With Pa to Cm we haven't tested the coupling's effect on the formation energy against measurement, and it can differ much between functionals and between programs.", "The hull is built from a list of measured and predicted phases of these elements, in the same method. Most of those were relaxed by a learned potential and then loosely by DFT, which in a few left the potential's cell as it was.", "In our tests the cohesive energies of 22 transition metals missed by 0.4 eV per atom on average, and a compound carries its elements' errors in proportion.", "In our tests the cohesive energies of Th to Cm missed by up to 1 eV per atom.", "The density takes Am's mass number as 243.", "The states at the Fermi level are averaged over about 0.1 eV.", "Our list of phases has no other structure of this formula, so none was compared.", "Nearly all the compounds of Am from which the hull is built are copies of like elements' compounds, so a missing competing phase is likelier than usual.", "A partly filled 5f shell has several states in r²SCAN, and a calculation can end in one that is up to 0.1 eV per atom above the lowest, with another gap and another ranking of the magnetic orders. In our tests, r²SCAN's volumes for metals with moments on americium ran from 4 to 15% too large. In our tests against measurement, r²SCAN bound trivalent americium too weakly, by about 0.8 eV for each Am atom, and tetravalent by 0.4. So it can make americium divalent where it really isn't.", "The moments on americium are the spins alone, without the orbital moment. In trivalent americium, the usual kind, the orbital moment cancels the spin, so americium may really have no moment.", "Americium has no stable isotope, so this crystal is radioactive.", "DFT can miss strong correlation in the 5f bands of americium, so the real states at the Fermi level may be quite different.", "r²SCAN can give a metal moments that are too large, or that the real one lacks, and can choose the wrong order."], "caution": "Some of these results are doubtful; see the notes after them.", "values": {"formation_energy_eV_per_atom": -1.72, "energy_above_hull_meV_per_atom": 10, "cohesive_energy_eV_per_atom": 4.54, "band_gap_eV": 0.0, "states_at_fermi_level_per_eV_per_atom": 0.53, "unenhanced_sommerfeld_coefficient_mJ_per_K2_per_mol_of_atoms": 1.26, "density_g_per_cm3": 9.49, "volume_Å3_per_atom": 19.7, "magnetic_order": "ferromagnetic", "kind_of_order_is_decided_in_this_method": true, "net_moment_μB_per_formula_unit": 6.07, "formation_energy_with_spin_orbit_eV_per_atom": -1.758, "band_gap_with_spin_orbit_eV": 0.0, "states_at_fermi_level_with_spin_orbit_per_eV_per_atom": 0.72, "dimensions_of_bonding": 3, "is_polar": false, "nearest_neighbours_Å": {"Am–O": 2.34, "Cu–Te": 2.63}, "neighbours": {"Cu": "4 Te at 2.63 Å and 4 Cu at 2.86 Å [CuTe₄ tetrahedron, angles 101 to 114°]", "Am": "4 O at 2.34 Å and 4 Te at 3.47 Å [AmO₄Te₄ square antiprism]", "O": "4 Am at 2.34 Å", "Te": "4 Cu at 2.63 Å and 4 Am at 3.47 Å"}, "shortest_distances_of_other_pairs_Å": {"Am–Am": 3.69}, "lowest_mixture_of_other_formulas": [{"formula": "Am2O2Te", "space_group": "I4/mmm", "share_of_atoms": 0.625, "formation_energy_eV_per_atom": -2.723, "structure_is_by_analogy": true}, {"formula": "Cu7Te4", "space_group": "P-3m1", "share_of_atoms": 0.344, "formation_energy_eV_per_atom": -0.081, "structure_is_from": "OQMD"}, {"formula": "Cu", "share_of_atoms": 0.031}], "energy_above_that_mixture_meV_per_atom": 10}, "structure": {"origin_choice": 2, "cell": {"a": 4.049, "c": 9.613}, "sites": [["Cu", "2a", 0.75, 0.25, 0], ["Am", "2c", 0.25, 0.25, 0.3786], ["O", "2b", 0.75, 0.25, 0.5], ["Te", "2c", 0.25, 0.25, 0.825]], "relaxed_in": "r²SCAN", "before_relaxation": {"source": "a guess, made by putting other elements into another crystal's structure, with its cell estimated from like compounds, by learned potentials and a fit to DFT's volumes", "space_group": "P4/nmm", "origin_choice": 2, "cell": {"a": 4.067, "c": 9.303}, "sites": [["Cu", "2a", 0.75, 0.25, 0], ["Am", "2c", 0.25, 0.25, 0.3767], ["O", "2b", 0.75, 0.25, 0.5], ["Te", "2c", 0.25, 0.25, 0.8205]]}}, "notes_on_the_results": {"notes": ["Through its 4 Te, Cu shares edges with 4 Cu and 4 Am, and corners with 4 Cu (Cu–Te–Cu 101°) and 8 Am. Through its 4 O and 4 Te, Am shares faces with 4 Am, edges with 4 Cu and 4 Am, and corners with 8 Cu and 4 Am.", "The formation energy is relative to fcc Cu, distorted double hcp Am (antiferromagnetic in r²SCAN, unlike the real metal), O₂ molecules and trigonal Te.", "The relaxed crystal is itself among the listed phases, one built by analogy with a form of NdCuOTe.", "Spin–orbit coupling's change in the states at the Fermi level is so large that it may come from a sharp peak in the density of states, and is then unreliable."]}, "run_times": {"relaxation_and_ground_state": ["r²SCAN single point, 13 runs (spin-polarised): from 50 s (8 atoms, 72 k-points, light settings) to 3.7 min (16 atoms, 98 k-points, light settings) on 4 vCPUs (Intel Xeon), summing to 21 min.", "r²SCAN single point, 5 runs (spin-polarised): from 34 s (16 atoms, 108 k-points, light settings) to 2.3 min (32 atoms, 64 k-points, light settings) on 16 vCPUs (Intel Xeon), summing to 6.3 min.", "r²SCAN relaxation (8 atoms, 256 k-points, spin-polarised, 8 steps): 2.2 min on 16 vCPUs (Intel Xeon).", "r²SCAN single point with band energies (8 atoms, 576 k-points, bands at 148 k-points, spin-polarised): 64 s on 16 vCPUs (Intel Xeon).", "r²SCAN single point with band energies, 3 runs (8 atoms, 576 k-points, spin-polarised): from 2.3 min (bands at 6 k-points) to 2.9 min (bands at 4 k-points) on 4 vCPUs (Intel Xeon), summing to 7.9 min.", "r²SCAN single point with density of states (8 atoms, 147 k-points, 1,176-point k-mesh for the density of states, spin-polarised): 25 s on 16 vCPUs (Intel Xeon).", "r²SCAN+SOC single point with density of states (8 atoms, 147 k-points, 1,176-point k-mesh for the density of states): 2.8 min on 16 vCPUs (Intel Xeon).", "Together these used 5.3 vCPU-hours."]}}